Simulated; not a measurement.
{"formula": "Na2CeAcSe4", "space_group": "P2/m", "property": "refractive index and optical absorption", "method": {"name": "r²SCAN+rVV10 by independent particles, moved to HSE06's gap, without excitons, local fields, phonons or spin–orbit coupling", "program": "dft", "known_error": "We have no test on magnets, and in our tests on 54 other crystals with direct gaps over 1.2 eV, it missed the refractive index measured below the gap by 3% on average."}, "notes": ["Spin–orbit coupling, which is left out, splits a partly filled f shell, and may change the gap and this spectrum markedly.", "The onsets share the error of HSE06's gap. We have no test on such magnets, and in our tests on 44 magnetic insulators of 3d metals HSE06 missed the measured gap by 0.7 eV on average.", "The remaining notes are on the crystal's structure and ground state.", "r²SCAN leaves the 4f electron of trivalent Ce at the Fermi level, which can make an insulator a metal. A partly filled 4f shell has several states in r²SCAN, and a calculation can end in one that is up to 0.1 eV per atom above the lowest.", "r²SCAN+rVV10 can choose the wrong magnetic order, or give one to a crystal that really has none."], "caution": "Some of these results are doubtful; see the notes after them.", "values": {"refractive_index_at_long_wavelengths": 2.14, "electronic_permittivity": 4.58, "refractive_index_at_589_nm": 2.21, "refractive_index_at_589_nm_by_polarisation": {"perpendicular to the bc plane": 2.14, "along b": 2.24, "along c": 2.25}, "birefringence_at_long_wavelengths": 0.095, "birefringence_at_589_nm": 0.109, "abbe_number": 22, "onset_of_direct_absorption_at_1_per_μm_eV": 3.6, "onset_above_band_gap_eV": 0.66, "onset_of_direct_absorption_at_10_per_μm_eV": 4.97, "direct_absorption_at_589_nm_per_μm": 0, "efficiency_of_an_ideal_solar_cell_0.5_μm_thick_by_direct_absorption_percent": 1.9}, "structure": {"cell": {"a": 7.319, "b": 4.393, "c": 7.618, "beta": 110.34}, "sites": [["Na", "1a", 0, 0, 0], ["Na", "1f", 0, 0.5, 0.5], ["Ce", "1e", 0.5, 0.5, 0], ["Ac", "1g", 0.5, 0, 0.5], ["Se", "2m", 0.258, 0, 0.7611], ["Se", "2n", 0.253, 0.5, 0.2414]], "relaxed_in": "r²SCAN+rVV10", "starting_structure": "a calculated one from the Alexandria database"}, "ground_state": {"method": "r²SCAN+rVV10", "program": "dft", "energy_above_hull_meV_per_atom": 6, "magnetic_order": "antiferromagnetic", "kind_of_order_is_decided_in_this_method": false}, "notes_on_the_results": {"notes": ["Every transition is moved up by 1.92 eV, which makes the least direct gap 2.97 eV, as in HSE06. The band gap in HSE06 is 2.94 eV, and without phonons nothing is absorbed between the two.", "The transition across r²SCAN+rVV10's least direct gap is forbidden or nearly so: its Kane energy 2|p|²/m is under 0.01 eV. No transition at that point up to 3.0 eV higher has a mean Kane energy of 1 eV.", "Direct absorption that is under 1 per μm, but can still matter in a thick piece, begins at the least direct gap of 2.97 eV.", "Some polarisation reaches 1 per μm at 3.01 eV, but from 3.07 to 3.47 eV none does, and only at 4.54 eV do they all. The first polarisation lies nearly perpendicular to the ab plane and the last at 38° from a, 59° apart. In between, the strongest absorption falls back to 0.29 per μm, at 3.15 eV.", "Up to 10 eV, the mean ε₂, smoothed by 0.1 eV, has peaks of 6.2 at 5.9 eV and 9.0 at 8.3 eV.", "Sunlight (AM1.5G) offers 2.2 mA/cm² above the band gap of 2.94 eV, of which a film 500 nm thick on a mirror, with no reflection at its front, absorbs 0.8. With only the radiative loss of a perfect absorber with that gap, a film's efficiency would be 1.9%. That is as uncertain as the absorption near the edge.", "The shift exceeds the gap that it corrects, so the strength of the absorption near the edge is uncertain. Where that absorption is strong, the index is uncertain too, even at long wavelengths. In a magnet one shift for all transitions is crude, and those within an ion's own shell, which colour many such crystals, are missing. r²SCAN+rVV10 misplaces the f levels of Ce, so the transitions from or to them are unreliable.", "A weaker band lies below the main absorption, and the onset at 1 per μm may be either's.", "The remaining notes are on the crystal's structure and ground state.", "The magnetic order is undecided, since the lowest states are too close to rank with confidence.", "The gap depends on the order: in r²SCAN+rVV10 and on the same k-points, another state, with a net moment of 1.0 μB per formula unit, has a gap that is 0.09 eV narrower.", "Beside the open 4f shell of trivalent Ce, the gap in r²SCAN+rVV10 usually opens at the 4f levels, and one of this size was typically a third of HSE06's in our tests."]}, "run_times": {"this_property": ["HSE06 single point with band energies (16 atoms, 8 k-points, bands at 7 k-points, spin-polarised): 9.9 min on 32 vCPUs (Intel Xeon).", "r²SCAN+rVV10 single point with independent-particle optics, 2 runs (16 atoms, 90 k-points, spin-polarised): 1.9 min (1 k-point for the optics, 74 empty bands) and 55 min (130 empty bands, k·p interpolation between the k-points) on 16 vCPUs (Intel Xeon).", "Together these used 20 vCPU-hours."]}}